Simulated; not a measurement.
{"formula": "La2Mg16Ag", "space_group": "R3m", "property": "plasma frequency and Fermi velocity", "method": {"name": "r²SCAN", "program": "The DFT code and BoltzTraP2 26.3.1", "known_error": "In our tests on 28 metals, its plasma frequencies missed the measured ones by 13% in the median and were mostly too high, most of all in the magnets Fe and FeSn, at 1.7 and 2.6 times the measured."}, "notes": ["BoltzTraP2 interpolated the bands from 7391 irreducible k-points. The sums over the Fermi surface are at 300 K, without spin–orbit coupling. The plasma frequency is Drude's, unscreened. All electrons are taken to have one mean free path λ, which isn't calculated. Correlations that make electrons heavier are left out."], "values": {"plasma_frequency_eV": 2.92, "rms_fermi_velocity_1e5_m_per_s": 3.91, "resistivity_times_mean_free_path_1e-16_ohm_m2": 24.7, "lowest_plasma_frequency_eV": 2.7, "highest_plasma_frequency_eV": 3.33, "resistivity_times_mean_free_path_along_best_axis_1e-16_ohm_m2": 19.5, "resistivity_times_mean_free_path_along_worst_axis_1e-16_ohm_m2": 28.5}, "structure": {"cell": {"a": 10.265, "c": 15.14}, "sites": [["La", "3a", 0, 0, 0], ["La", "3a", 0, 0, 0.3358], ["Mg", "3a", 0, 0, 0.5799], ["Mg", "9b", 0.1652, 0.8348, 0.1544], ["Mg", "9b", 0.1686, 0.8314, 0.848], ["Mg", "9b", 0.1715, 0.8285, 0.5013], ["Mg", "18c", 0.0004, 0.2978, 0.6684], ["Ag", "3a", 0, 0, 0.7714]], "relaxed_in": "r²SCAN", "starting_structure": "a calculated one from the Alexandria database"}, "ground_state": {"method": "r²SCAN", "program": "dft", "energy_above_hull_meV_per_atom": 22, "magnetic_order": "none"}, "notes_on_the_results": {"notes": ["The plasma frequency is 2.70 eV in the ab plane and 3.33 along c, with a root mean square of 2.92. On their own k-mesh, these sums have 0.52 states per eV and atom at the Fermi level.", "The resistivity times λ is 28.5 × 10⁻¹⁶ Ω m² in the ab plane and 19.5 along c, with a harmonic mean of 24.7."]}, "run_times": {"this_property": ["r²SCAN single point with band energies, 18 runs (19 atoms, 108 k-points): from 13 s (bands at 26 k-points) to 4.3 min (bands at 1,479 k-points) on 16 vCPUs (AMD EPYC), summing to 37 min.", "BoltzTraP2, band interpolation and Boltzmann transport, 6 runs (19 atoms, 7 bands): from 2 s (26 irreducible k-points) to 65 s (2,891 irreducible k-points) on 4 vCPUs (AMD EPYC), summing to 83 s.", "BoltzTraP2, band interpolation and Boltzmann transport (19 atoms, 7 bands, 7,391 irreducible k-points): 3.4 min on 32 vCPUs (Intel Xeon).", "Together these used 12 vCPU-hours."]}}